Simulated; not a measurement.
{"formula": "Ba3SrIrO6", "space_group": "R-3c", "property": "surface energy and band edges", "of": {"face": "(0 2 -2 1)", "terminations": ["O, with BaSrO (out of BaSrO2) at 0.63 Å and O at 1.08 Å beneath it as cut", "O (out of BaSrO2), with O at 0.43 Å, Ba at 0.91 Å, Ir at 1.01 Å, Ba at 1.11 Å, O at 1.43 Å, O at 1.58 Å, BaSrO2 at 2.05 Å and O at 2.52 Å beneath it as cut"]}, "method": {"name": "r²SCAN on a slab, with HSE06 for the band edges that are marked so", "program": "dft", "known_error": "Magnets with a gap are untested, and on ten faces of other crystals ionisation energies were on average 0.8 eV too low in r²SCAN and 0.4 eV off in HSE06, and up to 1.7 and 1.1 too low."}, "notes": ["The slab was started in the crystal's magnetic order, and no other was tried at the face.", "The moments are sizes, for each element's outermost atoms, however deep those lie. Each is within a sphere whose radius is about 0.4 of its atom's shortest bond, so a change in that bond at the face changes the value by that alone.", "The cut isn't flat, but goes round some atoms.", "The cut breaks 22.6 Ba–O (2.73 to 2.91 Å), 2.3 Sr–O (2.48 Å) and 1.1 Ir–O (2.11 Å) bonds per nm², for the two new faces together.", "The slab's two sides differ, so its energy and stress are their means, and any pair of numbers is in the order of the terminations.", "The slab's atoms weren't shaken in DFT, so any distortion that orders the orbitals at the face may have been missed. In our tests with a U on six faces whose ions have a choice of orbitals, shaking lowered two surface energies, by 12 and 23%.", "The slab is bare and stoichiometric. A learned potential (PET-OMat) chose its cut and starting positions, from which r²SCAN relaxed it, with its middle held. A reconstruction may have been missed.", "The values leave out spin–orbit coupling.", "The remaining notes are on the crystal's structure and ground state.", "The magnetic orders were compared without spin–orbit coupling, which is strong on Ir, and can change which is lowest.", "r²SCAN can choose the wrong magnetic order, or give one to a crystal that really has none."], "caution": "The crystal's structure or ground state is in some doubt; see the notes after the results.", "values": {"mean_surface_energy_J_per_m2": 1.05, "ionisation_energy_eV": [2.45, 2.95], "electron_affinity_eV": [2.28, 2.78], "ionisation_energy_hse06_eV": [3.14, 3.86], "electron_affinity_hse06_eV": [1.76, 2.49], "mean_tensile_surface_stress_averaged_over_directions_N_per_m": 0.5, "outer_atoms_move_out_from_slab_middle_A": [{"O": -0.2}, {"O": -0.16}], "moment_within_spheres_of_topmost_atoms_μB": [{"Ir": 0.72}, {"Ir": 0.44}], "their_moment_within_spheres_in_the_crystal_μB": [{"Ir": 0.47}, {"Ir": 0.47}]}, "structure": {"cell": {"a": 10.271, "c": 12.127}, "sites": [["Ba", "18e", 0.3638, 0, 0.25], ["Sr", "6a", 0, 0, 0.25], ["Ir", "6b", 0, 0, 0], ["O", "36f", 0.0198, 0.1721, 0.4]], "relaxed_in": "r²SCAN", "starting_structure": "a guess, made by putting other elements into another crystal's structure, and relaxing or resizing it with learned potentials", "slab": {"atoms": 110, "thickness_A": 20.9, "surface_cell": {"a": 10.01, "b": 10.03, "gamma": 61.8}}}, "ground_state": {"method": "r²SCAN", "program": "dft", "energy_above_hull_meV_per_atom": 0, "magnetic_order": "ferromagnetic", "kind_of_order_is_decided_in_this_method": false}, "notes_on_the_results": {"notes": ["Another cut of this face gives 1.05 J/m², as the mean of its two sides.", "The remaining notes are on the crystal's structure and ground state.", "The magnetic order is undecided, since the lowest states are too close to rank with confidence.", "A distortion to a lower symmetry strains the crystal by up to 0.7% and shifts atoms by up to 0.04 Å, which is averaged out in the structure that is given.", "Without a U, the gap in r²SCAN of a compound with moments on an open d shell can be several times too narrow."]}, "run_times": {"this_property": ["The learned potential PET-OMat, first guess at the structure, which DFT may not use (22 atoms): 8 s on 4 vCPUs (AMD EPYC).", "The learned potential PET-OMat, screening and relaxations of candidate slabs, 4 runs: from 83 s (at most 96 atoms, 1 face) to 4.5 min (at most 96 atoms, 10 faces) on 16 vCPUs (AMD EPYC), summing to 9.8 min.", "r²SCAN relaxation in a fixed cell, 11 runs (spin-polarised, cell with vacuum): from 2.6 min (44 atoms, 12 k-points, 7 steps) to 36 min (132 atoms, 8 k-points, 9 steps) on 16 vCPUs (Intel Xeon), summing to 2.6 h.", "r²SCAN single point, 24 runs (spin-polarised): from 32 s (22 atoms, 81 k-points) to 20 min (132 atoms, 8 k-points, cell with vacuum) on 16 vCPUs, summing to 2.1 h.", "r²SCAN single point, 4 runs (spin-polarised, cell with vacuum): from 16 min (110 atoms, 36 k-points) to 50 min (132 atoms, 32 k-points) on 32 vCPUs (Intel Xeon), summing to 1.9 h.", "r²SCAN single point with band energies, 5 runs (spin-polarised): from 23 s (22 atoms, 48 k-points, bands at 1 k-point) to 31 min (132 atoms, 8 k-points, bands at 17 k-points, cell with vacuum) on 16 vCPUs (Intel Xeon), summing to 65 min.", "r²SCAN single point with band energies (22 atoms, 16 k-points, bands at 1 k-point, spin-polarised): 19 s on 4 vCPUs (Intel Xeon).", "r²SCAN single point with band energies (110 atoms, 36 k-points, bands at 14 k-points, spin-polarised, cell with vacuum): 28 min on 32 vCPUs (Intel Xeon).", "HSE06 single point with band energies (22 atoms, 16 k-points, bands at 2 k-points, spin-polarised): 92 s on 16 vCPUs (AMD EPYC).", "HSE06 single point, 4 runs (spin-polarised, cell with vacuum): from 9.3 min (44 atoms, 6 k-points) to 17 min (44 atoms, 9 k-points) on 16 vCPUs (Intel Xeon), summing to 53 min.", "HSE06 single point (88 atoms, 6 k-points, spin-polarised, cell with vacuum): 17 min on 32 vCPUs (Intel Xeon).", "Together these used 192 vCPU-hours.", "These runs were for 5 cuts of its faces together."]}}